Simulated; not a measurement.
{"formula": "Ca2(CO3)F2", "space_group": "Pbcn", "property": "Seebeck coefficient against doping and temperature", "of": {"carriers": "holes"}, "method": {"name": "Boltzmann equation at a constant relaxation time, on r²SCAN's bands with spin–orbit coupling", "program": "The DFT code and BoltzTraP2 26.3.1", "known_error": "In our only tests with gaps over 1 eV in r²SCAN, on three oxides and TiCoSb, whose gaps reach 2.2 eV, it fell short of all 14 measured coefficients, typically by a third."}, "notes": ["BoltzTraP2 interpolated the bands from 45 k-points that symmetry leaves distinct, and misses further points near the edges by about 2 meV.", "Each mass is that of one parabolic band with as many holes and the same conductivity or Seebeck coefficient.", "The values without an axis are for grains of all orientations side by side.", "While one sign of carrier conducts, the coefficient depends on how the relaxation time changes with energy, and not on its length. The second set of values has scattering in proportion to the density of states, which in doped crystals missed measurements by more, nearly always falling short, and sometimes had the wrong sign.", "Doping only moves the Fermi level in the static crystal's bands, which is crude at 10²¹ per cm³. Phonon drag and polarons are left out, and whether the crystal can be so doped or so heated isn't calculated.", "The remaining notes are on the crystal's structure and ground state.", "The gap in r²SCAN is typically 20 to 30% too narrow, by our tests."], "caution": "Some of these results are doubtful; see the notes after them.", "values": {"net_doping_per_cm3": [1e+18, 1e+19, 1e+20, 1e+21], "seebeck_coefficient_microvolt_per_K": {"300 K": [847, 649, 450, 251], "600 K": [865, 666, 468, 266], "900 K": [866, 668, 469, 267]}, "seebeck_coefficient_with_scattering_by_density_of_states_microvolt_per_K": {"300 K": [839, 641, 443, 249], "600 K": [878, 680, 481, 282], "900 K": [880, 681, 483, 282]}, "seebeck_coefficient_by_axis_microvolt_per_K": {"a": {"300 K": [860, 661, 463, 264], "600 K": [872, 673, 475, 273], "900 K": [871, 672, 474, 272]}, "b": {"300 K": [822, 623, 424, 223], "600 K": [844, 646, 447, 246], "900 K": [851, 653, 454, 252]}, "c": {"300 K": [864, 665, 467, 268], "600 K": [875, 676, 478, 276], "900 K": [873, 674, 476, 274]}}, "conductivity_over_relaxation_time_1e18_per_ohm_m_s": {"300 K": [0.00059, 0.0059, 0.058, 0.55], "600 K": [0.00034, 0.0034, 0.034, 0.33], "900 K": [0.00024, 0.0024, 0.024, 0.23]}, "conductivity_over_relaxation_time_by_axis_1e18_per_ohm_m_s": {"a": {"300 K": [0.00042, 0.0042, 0.041, 0.4], "600 K": [0.00026, 0.0026, 0.026, 0.25], "900 K": [0.00019, 0.0019, 0.019, 0.19]}, "b": {"300 K": [0.00065, 0.0065, 0.064, 0.6], "600 K": [0.00031, 0.0031, 0.031, 0.29], "900 K": [0.0002, 0.002, 0.02, 0.19]}, "c": {"300 K": [0.00069, 0.0069, 0.069, 0.67], "600 K": [0.00045, 0.0045, 0.045, 0.44], "900 K": [0.00033, 0.0033, 0.033, 0.32]}}, "fermi_level_below_the_valence_band_top_eV": {"300 K": [-0.21, -0.15, -0.09, -0.03], "600 K": [-0.47, -0.35, -0.23, -0.11], "900 K": [-0.72, -0.54, -0.36, -0.18]}, "conductivity_mass_in_electron_masses": {"300 K": [48, 48, 48, 51], "600 K": [82, 82, 83, 86], "900 K": [120, 120, 120, 120]}, "seebeck_mass_in_electron_masses": {"300 K": [15, 15, 15, 15], "600 K": [8.9, 8.9, 8.8, 8.4], "900 K": [6.0, 6.0, 5.9, 5.6]}, "highest_power_factor_over_relaxation_time_1e10_W_per_m_K2_s": {"300 K": 3.5, "600 K": 2.3, "900 K": 1.7}, "doping_at_that_power_factor_per_cm3": {"300 K": 1e+21, "600 K": 1e+21, "900 K": 1e+21}, "seebeck_coefficient_at_that_power_factor_microvolt_per_K": {"300 K": 251, "600 K": 266, "900 K": 267}, "gap_of_these_bands_eV": 6.01}, "structure": {"cell": {"a": 7.618, "b": 7.537, "c": 6.494}, "sites": [["Ca", "8d", 0.1759, 0.1613, 0.0344], ["C", "4c", 0, 0.5281, 0.25], ["O", "4c", 0, 0.6998, 0.25], ["O", "8d", 0.1329, 0.4446, 0.1785], ["F", "8d", 0.1199, 0.1211, 0.3979]], "relaxed_in": "r²SCAN", "starting_structure": "a measured one from the Crystallography Open Database"}, "ground_state": {"method": "r²SCAN", "program": "dft", "energy_above_hull_meV_per_atom": 10, "magnetic_order": "none"}, "notes_on_the_results": {"notes": ["The holes are so heavy that they may hop rather than move in bands, which the calculation assumes.", "The bands have a gap of 6.01 eV, against a gap of 6.01 eV without spin–orbit coupling.", "Within 0.3 eV of their top, the valence bands have maxima at the zone-boundary point k = (0, 0.5, 0) (one valley, shared by 2 bands) and at the zone-boundary point k = (0.5, 0.5, 0.5) (one valley, shared by 2 bands, 0.04 eV lower). Here k is in the reciprocal axes of the conventional cell. Valleys with a barrier of under 15 meV between them count as one.", "The highest power factor is sought among the dopings of 10¹⁷ to 10²¹ per cm³ that give the coefficient the carriers' own sign, and leave the Fermi level within 0.5 eV of the gap. At 300, 600 and 900 K it is still rising at one of those limits."]}, "run_times": {"this_property": ["r²SCAN+SOC single point with band energies, 2 runs (32 atoms, 36 k-points): 45 s (bands at 30 k-points) and 58 s (bands at 51 k-points) on 16 vCPUs.", "BoltzTraP2, band interpolation and Boltzmann transport (32 atoms, 14 bands, 45 irreducible k-points): 3 s on 4 vCPUs (AMD EPYC).", "BoltzTraP2, band interpolation and search for valleys (32 atoms, 14 bands, 45 irreducible k-points): 2 s on 4 vCPUs (AMD EPYC).", "Together these used 28 vCPU-minutes."]}}